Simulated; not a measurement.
{"formula": "UCrB4", "space_group": "Pbam", "property": "vacancy", "of": {"defect": "Cr vacancy", "charge": 0}, "method": {"name": "r²SCAN supercell, relaxed in a fixed cell", "program": "dft", "known_error": "In 25 pure metals the vacancy's energy was 0.3 eV from the measured one on average and up to 1.1 eV off; no alloy or metallic compound was checked, and of magnetic compounds only two oxides, whose O vacancies were 0.3 and 0.9 eV too high."}, "notes": ["It is in an antiferromagnetic supercell of 96 atoms that repeats every 9.1 Å.", "In the compound the chemical potential of Cr is at most its element's, and wherever it is lower, the vacancy costs less by as much.", "The values leave out spin–orbit coupling.", "The remaining notes are on the crystal's structure and ground state.", "A partly filled 5f shell has several states in r²SCAN, and a calculation can end in one that is up to 0.1 eV per atom above the lowest, with another gap and another ranking of the magnetic orders. In our tests, r²SCAN's volumes for metals with moments on uranium ran from 4% too small to 7% too large.", "DFT can miss strong correlation in the 5f bands of uranium, so the real states at the Fermi level may be quite different.", "r²SCAN can give a metal moments that are too large, or that the real one lacks, and can choose the wrong order."], "caution": "Some of these results are doubtful; see the notes after them.", "structure": {"cell": {"a": 5.927, "b": 11.476, "c": 3.461}, "sites": [["U", "4g", 0.1262, 0.1506, 0], ["Cr", "4g", 0.1312, 0.4118, 0], ["B", "4h", 0.0277, 0.6915, 0.5], ["B", "4h", 0.1146, 0.5458, 0.5], ["B", "4h", 0.1355, 0.9665, 0.5], ["B", "4h", 0.2156, 0.8128, 0.5]], "relaxed_in": "r²SCAN", "starting_structure": "a calculated one from the Materials Project"}, "values": {"formation_energy_with_its_atom_put_in_its_element_eV": 2.48, "the_same_with_no_atom_moved_eV": 2.64, "element_as": "antiferromagnetic bcc Cr (space group Im-3m)", "change_of_net_moment_muB": 2.5}, "ground_state": {"method": "r²SCAN", "program": "dft", "energy_above_hull_meV_per_atom": 0, "magnetic_order": "antiferromagnetic"}, "notes_on_the_results": {"notes": ["Relaxing moves the nearest atoms: 10 B by 0.02 Å outwards on average; 1 Cr by 0.08 Å inwards.", "A learned potential (PET-OMat) gave DFT its first guess, and found no other low minimum by pushing the atoms around this vacancy.", "The supercell may have ended in another state of the 5f electrons than the perfect crystal, which would shift this energy.", "The remaining notes are on the crystal's structure and ground state.", "The ground state's moments on uranium are the spins alone, without the orbital moments that spin–orbit coupling brings. The real moments on uranium, and their order, may be quite different, and in many such metals they vanish.", "Spin–orbit coupling takes the ground state's density of states at the Fermi level from 0.42 to 0.52 per eV per atom."]}, "run_times": {"this_property": ["The learned potential PET-OMat, relaxations of a supercell with a vacancy (95 atoms, 1 defect position): 37 s on 16 vCPUs (AMD EPYC).", "r²SCAN relaxation in a fixed cell, 2 runs (16 k-points, spin-polarised): 1.7 min (96 atoms, 4 steps) and 2.1 min (95 atoms, 5 steps) on 16 vCPUs (AMD EPYC).", "r²SCAN single point, 4 runs (spin-polarised): from 12 s (24 atoms, 64 k-points) to 12 min (95 atoms, 150 k-points) on 16 vCPUs (AMD EPYC), summing to 14 min.", "Together these used 4.9 vCPU-hours.", "Its runs, timed or not, include those on the perfect crystal, but not any shared ones behind its element's energy."]}}